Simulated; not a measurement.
{"formula": "La3SbAs2", "space_group": "Immm", "property": "Mössbauer parameters", "of": {"nucleus": "121Sb"}, "method": {"name": "r²SCAN+rVV10", "program": "dft", "known_error": "In our tests its isomer shifts missed 16 measured ones by 0.5 mm/s on average, and its quadrupole couplings missed 83 measured ones of various elements, three of them Sb's, by 10% in the median."}, "notes": ["The parameters are for atoms at rest. Velocities are for the γ ray of 37.13 keV. The coupling is eQVzz, for the ground level's tabulated quadrupole moment Q of −543 mb (Stone, IAEA, INDC(NDS)-0833, 2021).", "The isomer shift is against InSb, from the density at the nucleus by a straight line that is fitted to the measured shifts of 16 sites. In our tests that line put InSb itself at +0.47 mm/s, and not at zero. How well it ranks similar crystals hasn't been tested.", "Spin–orbit coupling is left out, which can move the gradients at and beside Sb. In our tests it moved some heavy elements' by next to nothing, and Bi's in Bi₂Se₃ by over half."], "caution": "The crystal's structure or ground state is in some doubt; see the notes after the results.", "values": {"sites": {"Sb": {"isomer_shift_mm_per_s": 0.98, "quadrupole_coupling_mm_per_s": 0.81, "Vzz_1e21_V_per_m2": -1.84, "asymmetry": 0.29, "Vzz_axis": "along b (towards a neighbouring La)"}}}, "structure": {"cell": {"a": 4.436, "b": 6.314, "c": 13.371}, "sites": [["La", "2a", 0, 0, 0], ["La", "4i", 0, 0, 0.3241], ["Sb", "2d", 0.5, 0, 0.5], ["As", "4j", 0.5, 0, 0.165]], "relaxed_in": "r²SCAN+rVV10", "starting_structure": "a calculated one from the Alexandria database"}, "ground_state": {"method": "r²SCAN+rVV10", "program": "dft", "energy_above_hull_meV_per_atom": 24, "magnetic_order": "none"}, "notes_on_the_results": {"notes": ["By Löwdin's projections, Sb's valence shell holds 1.53 s and 3.89 p electrons, of which the p orbital along the axis of Vzz holds 1.29 electrons, and the two across it 1.30 each on average. These counts move charge from anions to cations, so they compare only between sites with like neighbours, and to about 0.03 electron. In our tests an imbalance of under 0.2 electron followed the gradient poorly. In a few test crystals an s electron was worth about −19 mm/s of shift, and a p electron +1.", "The remaining notes are on the crystal's structure and ground state.", "The ground state's bands, in r²SCAN+rVV10, touch or overlap only slightly, and that functional can close a real gap."]}, "run_times": {"this_property": ["r²SCAN+rVV10 single point with electric field gradients, 2 runs (6 atoms): 11 s (1,080 k-points) and 24 s (2,560 k-points) on 16 vCPUs (AMD EPYC).", "r²SCAN+rVV10 single point (6 atoms, 480 k-points): 33 s on 4 vCPUs (AMD EPYC).", "Together these used 12 vCPU-minutes."]}}